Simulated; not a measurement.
{"material": "amorphous SiO₂/largely crystalline HfO₂ with an oxide layer of 75% W and 25% Yb", "family": "dipole layers between amorphous silica and largely crystalline hafnia", "design": {"dopant": "W", "codopant": "Yb", "share": 25}, "added_cations_1e14_per_cm2": {"W": 5.44, "Yb": 1.81}, "method": "Learned potentials made this structure. NEP89 quenched the two films, and PET-MAD relaxed them, and then, with every mass set to 25 u, melted the middle of the stack at 5000 K, held it at 3200 K for 4.5 ps, cooled it to 1400 K in 9 ps and then to 100 K, and relaxed it. r²SCAN in VASP at 420 eV (PAW, Γ point, dipole correction) then relaxed it for up to 12 steps, towards 0.12 eV/Å. Atoms tagged 0 stayed where the potentials put them, and those tagged 2 moved as one body. A threshold shift is the vacuum step of a blank, which is the same stack with a layer of HfO₂, less this stack's. The learned potential is poor for open 4f shells, so it melted Lu in place of Yb, and only the DFT relaxation tells the two apart. There Yb is trivalent, with its 4f electrons held in the core, so their levels are left out of the gap. Our DFT code has no PAW file of Eu, Gd or Yb with 4f in the core, so VASP calculated these cells. The undoped ones are our DFT code's.", "check_against_measurements": "This method missed its check: for six elements, differences between mean shifts were 0.32 V off, where 0.25 was allowed and predicting no change gives 0.44. That supports a large change's direction, and not its size. The other quantities are unchecked. No measured shift was compared for W. No measured shift was compared for Yb.", "limits": "There is no silicon channel, gate metal or fixed charge, and the layer was put at the interface by hand. The potentials have no explicit long-range electrostatics. PET-MAD's energies favour large dipoles more than r²SCAN's do, so it probably exaggerates differences between layers. The slab's free faces can set its gap. The melt's height is fixed by an assumed volume for each oxide, which the added thickness mostly repeats.", "note": "This is one small glass. Its step scatters from glass to glass by 0.6 to 1.2 V, depending on the layer, so only the mean of many is a prediction. A state's shares are of its weight inside VASP's PAW spheres, and another division would give other shares.", "zero_of_the_shifts": "The blank only adds HfO₂ to HfO₂, which should shift nothing, yet its vacuum step lies 0.26 ± 0.05 V from that of the stack with no layer, for an unknown cause. So the zero of these shifts is unsure by about that much, and those from the blank were mostly more negative than the measured ones. This layer's mean shift is negative from the blank and positive from the stack with no layer, so the calculation doesn't show which way it moves a threshold.", "threshold_shift_of_all_cells_V": {"mean": -0.183, "standard_error": 0.09, "cells": 126, "mean_from_the_stack_with_no_layer": 0.083}, "r2SCAN": {"vacuum_step_hafnia_less_silica_eV": -2.01, "slab_gap_eV": 1.951, "highest_filled_state_shares": {"O": 0.95, "Si": 0.0, "Hf": 0.0, "W": 0.0, "Yb": 0.05}, "lowest_empty_state_shares": {"O": 0.2, "Si": 0.0, "Hf": 0.02, "W": 0.77, "Yb": 0.0}, "threshold_shift_V": 0.418, "largest_force_left_eV_per_angstrom": 0.13, "dopants": {"W": {"effective_coordination_number": 4.78, "oxygen_bond_angstrom": 1.856, "share_of_its_oxygens_on_Si": 0.04, "share_of_its_oxygens_on_Hf": 0.77}, "Yb": {"effective_coordination_number": 5.16, "oxygen_bond_angstrom": 2.174, "share_of_its_oxygens_on_Si": 0.45, "share_of_its_oxygens_on_Hf": 0.36}}, "Si_O_Si_bridges": 45, "oxygens_on_one_Si": 6, "O_O_bonds": 0}, "structure_from_the_learned_potentials": {"cell_angstrom": [10.5, 10.5, 30.0], "elements": "O O O Si O Si O Si O O O Si Si O Si O Si O O Si O O O Si Si O O O Si Si O Si O Si O Si O Si O Si O O Si O Si O O O O Si O O O O O O O O O O Si O Si O Si O O O O O Si O O O O O Hf O Hf Hf Hf Hf O O O O Hf O O Hf O O Hf O O Hf O O Hf O O O Hf O O O O Hf O Hf Hf O O O Hf O Hf O Hf O Hf O O Hf O O O O O O O O O O Hf Hf O Hf O Hf O O Hf O O O W W O O O O O W O O O O W O O O W W O O Yb O O Yb O O O", "tags": "00010110010111000001011011011100011010101001101101001010110000110101000111112111221121212222221222112111212122122211121211122221211211212212211211111111111111111111111111111", "positions_angstrom": [[5.747, 2.725, 7.477], [1.735, 3.892, 5.508], [0.318, 4.396, 7.655], [6.286, 3.013, 8.987], [6.294, 5.914, 7.337], [4.815, 3.548, 11.555], [1.479, 3.641, 9.877], [0.259, 4.372, 6.027], [9.318, 0.576, 5.246], [6.855, 5.934, 14.34], [5.131, 6.697, 5.241], [10.143, 8.63, 12.496], [0.755, 4.873, 9.152], [0.464, 2.298, 11.876], [8.843, 1.992, 5.907], [10.344, 5.91, 5.624], [7.461, 5.685, 8.439], [9.013, 8.357, 5.886], [1.593, 8.544, 7.61], [5.569, 8.892, 11.558], [6.5, 4.325, 5.286], [5.292, 8.689, 9.921], [10.13, 10.245, 12.121], [5.953, 2.95, 5.888], [1.417, 7.758, 9.0], [2.606, 0.13, 17.147], [3.918, 0.04, 8.473], [10.036, 5.435, 10.094], [9.297, 6.892, 10.256], [4.103, 8.925, 8.869], [9.634, 3.344, 5.417], [9.035, 6.769, 6.088], [1.346, 0.962, 8.279], [1.918, 2.608, 11.079], [5.667, 2.208, 12.024], [6.416, 5.857, 5.708], [10.397, 7.931, 9.534], [2.049, 9.017, 6.128], [6.784, 1.659, 9.728], [10.226, 0.905, 8.31], [7.731, 6.584, 9.796], [4.352, 7.884, 7.58], [3.193, 3.701, 6.236], [1.743, 6.176, 8.943], [5.695, 6.177, 13.26], [0.735, 9.336, 5.27], [2.694, 8.527, 9.769], [4.41, 9.962, 15.749], [9.304, 1.963, 7.476], [6.814, 1.26, 11.332], [8.743, 6.346, 7.661], [9.842, 10.011, 7.583], [7.724, 3.576, 15.737], [4.4, 3.028, 5.323], [6.0, 7.486, 12.285], [3.531, 5.275, 6.717], [5.369, 4.879, 12.291], [5.138, 3.684, 9.934], [7.236, 1.981, 5.572], [2.794, 10.474, 6.235], [9.833, 9.723, 5.983], [7.792, 6.409, 5.133], [9.808, 1.217, 11.455], [8.307, 1.662, 11.885], [3.943, 6.858, 6.343], [9.801, 0.987, 9.848], [7.516, 4.09, 8.756], [6.648, 10.155, 11.584], [2.828, 7.73, 5.53], [3.059, 2.506, 7.358], [2.815, 0.906, 7.588], [4.247, 9.384, 12.269], [8.22, 7.418, 16.587], [2.581, 7.952, 15.405], [5.804, 8.435, 21.163], [10.007, 1.748, 16.113], [0.433, 5.65, 24.437], [7.859, 9.613, 15.733], [3.875, 6.438, 16.088], [3.578, 6.1, 20.036], [2.184, 8.315, 23.332], [7.432, 5.651, 24.437], [10.325, 2.278, 18.864], [0.399, 4.929, 19.322], [7.433, 6.904, 22.853], [4.37, 2.263, 16.183], [9.182, 8.314, 23.335], [5.685, 0.48, 20.517], [7.43, 4.18, 23.049], [5.679, 3.064, 23.339], [0.431, 9.43, 23.049], [9.181, 4.503, 24.864], [7.434, 0.399, 24.442], [7.43, 1.653, 22.861], [0.157, 7.346, 16.42], [0.432, 0.398, 24.443], [5.687, 9.752, 24.864], [2.182, 4.501, 24.866], [0.598, 0.851, 17.593], [2.076, 2.57, 21.126], [7.435, 9.432, 23.045], [3.505, 4.084, 19.106], [7.32, 6.687, 20.387], [1.948, 2.521, 17.329], [5.677, 1.696, 24.815], [2.361, 4.893, 16.521], [2.18, 6.944, 24.804], [6.776, 8.804, 17.274], [5.682, 6.946, 24.806], [3.931, 5.651, 24.435], [8.973, 4.044, 19.245], [3.929, 4.178, 23.046], [9.18, 9.75, 24.867], [9.184, 1.694, 24.815], [3.981, 2.026, 20.687], [9.23, 7.942, 21.192], [0.916, 6.107, 17.769], [2.179, 1.691, 24.817], [0.182, 6.275, 20.869], [5.679, 4.505, 24.861], [7.352, 1.646, 20.719], [5.516, 5.95, 20.365], [0.732, 10.462, 19.491], [2.18, 3.061, 23.341], [0.432, 6.903, 22.851], [3.932, 6.904, 22.851], [2.184, 9.749, 24.862], [8.853, 5.376, 20.87], [9.184, 6.944, 24.809], [9.876, 4.618, 17.104], [2.869, 6.644, 18.163], [0.432, 1.651, 22.859], [9.627, 8.514, 14.082], [2.077, 5.709, 21.168], [9.18, 3.063, 23.34], [0.276, 1.568, 20.699], [3.929, 1.652, 22.859], [5.685, 8.315, 23.332], [9.197, 2.839, 21.169], [3.934, 0.398, 24.442], [3.937, 9.431, 23.048], [0.324, 7.497, 19.223], [9.561, 9.169, 19.595], [0.432, 4.178, 23.049], [5.686, 2.922, 21.247], [4.347, 6.341, 14.221], [4.532, 9.409, 20.26], [3.4, 3.572, 17.373], [6.36, 0.451, 17.323], [2.429, 1.149, 10.722], [5.548, 7.331, 16.76], [4.163, 1.739, 18.612], [3.2, 3.377, 11.809], [9.488, 3.442, 15.74], [1.156, 8.218, 12.354], [9.129, 7.64, 11.69], [7.69, 5.54, 18.653], [3.279, 8.094, 20.454], [9.45, 8.684, 15.885], [2.402, 0.041, 13.893], [10.16, 4.026, 14.29], [8.943, 0.287, 20.65], [4.631, 0.729, 17.113], [2.474, 9.711, 15.417], [4.864, 4.722, 16.761], [7.556, 2.653, 19.086], [6.988, 5.542, 16.386], [0.661, 9.88, 15.818], [9.575, 9.726, 17.609], [2.378, 9.839, 11.748], [7.618, 8.382, 19.072], [4.818, 9.397, 18.466], [3.229, 0.121, 20.658]]}, "structure_after_r2SCAN": {"cell_angstrom": [10.5, 10.5, 30.0], "elements": "O O O Si O Si O Si O O O Si Si O Si O Si O O Si O O O Si Si O O O Si Si O Si O Si O Si O Si O Si O O Si O Si O O O O Si O O O O O O O O O O Si O Si O Si O O O O O Si O O O O O Hf O Hf Hf Hf Hf O O O O Hf O O Hf O O Hf O O Hf O O Hf O O O Hf O O O O Hf O Hf Hf O O O Hf O Hf O Hf O Hf O O Hf O O O O O O O O O O Hf Hf O Hf O Hf O O Hf O O O W W O O O O O W O O O O W O O O W W O O Yb O O Yb O O O", "tags": "00010110010111000001011011011100011010101001101101001010110000110101000111112111221121212222221222112111212122122211121211122221211211212212211211111111111111111111111111111", "positions_angstrom": [[5.747, 2.725, 7.477], [1.735, 3.892, 5.508], [0.318, 4.396, 7.655], [6.286, 3.02, 8.981], [6.294, 5.914, 7.337], [4.825, 3.574, 11.547], [1.517, 3.649, 9.866], [0.259, 4.372, 6.027], [9.318, 0.576, 5.246], [6.771, 6.088, 14.291], [5.131, 6.697, 5.241], [10.127, 8.664, 12.452], [0.772, 4.864, 9.14], [0.492, 2.321, 11.858], [8.843, 1.992, 5.907], [10.344, 5.91, 5.624], [7.461, 5.685, 8.439], [9.013, 8.357, 5.886], [1.593, 8.544, 7.61], [5.559, 8.959, 11.519], [6.5, 4.325, 5.286], [5.316, 8.739, 9.888], [10.205, 10.253, 11.995], [5.953, 2.95, 5.888], [1.434, 7.74, 8.981], [2.37, 0.428, 16.926], [3.918, 0.04, 8.473], [10.055, 5.424, 10.085], [9.308, 6.874, 10.237], [4.115, 8.933, 8.847], [9.634, 3.344, 5.417], [9.035, 6.769, 6.088], [1.346, 0.962, 8.279], [1.947, 2.618, 11.064], [5.713, 2.264, 12.028], [6.416, 5.857, 5.708], [10.42, 7.917, 9.53], [2.049, 9.017, 6.128], [6.803, 1.68, 9.735], [10.226, 0.905, 8.31], [7.738, 6.581, 9.793], [4.352, 7.884, 7.58], [3.193, 3.701, 6.236], [1.765, 6.163, 8.93], [5.633, 6.263, 13.18], [0.735, 9.336, 5.27], [2.709, 8.511, 9.753], [4.237, 10.182, 15.578], [9.304, 1.963, 7.476], [6.843, 1.298, 11.338], [8.743, 6.346, 7.661], [9.842, 10.011, 7.583], [7.414, 3.752, 15.714], [4.4, 3.028, 5.323], [5.975, 7.539, 12.202], [3.531, 5.275, 6.717], [5.348, 4.923, 12.272], [5.139, 3.693, 9.927], [7.236, 1.981, 5.572], [2.794, 10.474, 6.235], [9.833, 9.723, 5.983], [7.792, 6.409, 5.133], [9.835, 1.252, 11.431], [8.339, 1.664, 11.912], [3.943, 6.858, 6.343], [9.788, 1.042, 9.832], [7.516, 4.09, 8.756], [6.646, 10.201, 11.586], [2.828, 7.73, 5.53], [3.059, 2.506, 7.358], [2.815, 0.906, 7.588], [4.219, 9.437, 12.21], [7.96, 7.704, 16.481], [2.396, 8.152, 15.325], [5.541, 8.796, 20.957], [9.815, 2.013, 15.887], [0.151, 5.992, 24.192], [7.583, 9.84, 15.504], [3.667, 6.64, 15.902], [3.325, 6.416, 19.869], [1.902, 8.656, 23.087], [7.15, 5.993, 24.192], [10.065, 2.594, 18.65], [0.122, 5.245, 19.108], [7.152, 7.245, 22.608], [4.092, 2.528, 15.96], [8.9, 8.656, 23.09], [5.404, 0.835, 20.3], [7.149, 4.521, 22.804], [5.398, 3.405, 23.094], [0.15, 9.771, 22.804], [8.899, 4.845, 24.619], [7.152, 0.74, 24.198], [7.148, 1.994, 22.616], [-0.098, 7.614, 16.249], [0.151, 0.739, 24.198], [5.405, 10.093, 24.619], [1.901, 4.843, 24.621], [0.364, 1.172, 17.39], [1.791, 2.892, 20.907], [7.153, 9.774, 22.801], [3.307, 4.357, 19.008], [7.078, 7.031, 20.206], [1.706, 2.801, 17.201], [5.396, 2.037, 24.57], [2.15, 5.15, 16.377], [1.899, 7.285, 24.559], [6.491, 9.064, 17.058], [5.4, 7.288, 24.562], [3.649, 5.992, 24.19], [8.719, 4.354, 19.095], [3.647, 4.519, 22.802], [8.898, 10.091, 24.622], [8.902, 2.035, 24.57], [3.704, 2.402, 20.447], [8.958, 8.281, 20.969], [0.679, 6.384, 17.576], [1.898, 2.033, 24.572], [-0.088, 6.606, 20.639], [5.398, 4.847, 24.616], [7.069, 1.968, 20.496], [5.274, 6.322, 20.173], [0.459, 10.782, 19.286], [1.898, 3.402, 23.097], [0.15, 7.244, 22.606], [3.651, 7.245, 22.606], [1.903, 10.09, 24.617], [8.604, 5.702, 20.705], [8.903, 7.286, 24.564], [9.621, 4.923, 16.853], [2.616, 6.898, 18.023], [0.15, 1.992, 22.615], [9.412, 8.702, 13.942], [1.794, 6.046, 20.957], [8.898, 3.404, 23.096], [0.002, 1.881, 20.47], [3.648, 1.994, 22.614], [5.403, 8.656, 23.088], [8.928, 3.161, 20.946], [3.653, 0.74, 24.197], [3.655, 9.772, 22.803], [0.044, 7.809, 19.004], [9.28, 9.488, 19.369], [0.15, 4.519, 22.804], [5.415, 3.257, 21.023], [4.249, 6.47, 14.086], [4.25, 9.764, 20.05], [3.198, 3.816, 17.246], [6.173, 0.748, 17.103], [2.453, 1.163, 10.686], [5.308, 7.545, 16.613], [3.957, 2.073, 18.387], [3.219, 3.38, 11.812], [9.184, 3.691, 15.542], [1.147, 8.244, 12.471], [9.154, 7.634, 11.66], [7.474, 5.866, 18.514], [3.01, 8.427, 20.221], [9.197, 8.962, 15.73], [2.308, 0.233, 13.711], [9.692, 4.258, 14.007], [8.658, 0.618, 20.4], [4.431, 0.994, 16.893], [2.256, 9.926, 15.254], [4.655, 4.953, 16.655], [7.293, 2.993, 18.884], [6.786, 5.778, 16.338], [0.442, 10.137, 15.591], [9.343, 10.052, 17.396], [2.339, 9.828, 11.658], [7.35, 8.716, 18.867], [4.582, 9.714, 18.245], [2.94, 0.491, 20.4]]}, "run_times": ["melt and quench of 2 cells with the learned potential PET-MAD, 64 runs (173 atoms): 2,274 to 6,916 s each on 4 vCPUs (AMD EPYC, Intel Xeon).", "r²SCAN relaxation in VASP, 128 runs (173 atoms): 1,358 to 14,206 s each on 16 vCPUs (AMD EPYC, Intel Xeon).", "HSE06 single point in VASP, 4 runs (173 atoms): 2,264 to 3,886 s each on 16 vCPUs (AMD EPYC, Intel Xeon)."]}